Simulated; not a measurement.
{"formula": "La2O2S", "space_group": "P-3m1", "property": "large polarons", "method": {"name": "r²SCAN, by Fröhlich's model and Feynman's solution of it, from the band masses, the Born charges and the vibrations at Γ", "program": "dft", "known_error": "In our tests on six simple semiconductors and halides, the electrons' coupling lay within 20% of the value that follows from measurements in five (listed by Devreese, arXiv:cond-mat/0004497) and was half of it in CuCl (whose measured phonon we took from memory), and holes, edges of d or f bands and compounds of Pb, Bi or Po weren't tested."}, "notes": ["Masses are in electron masses, at the polar phonons' energy from each band edge, and α is the Fröhlich coupling. The model leaves out short-range forces, which can trap a carrier whatever its α.", "The remaining notes are on the crystal's structure and ground state.", "The gap in r²SCAN is typically 20 to 30% too narrow, by our tests."], "structure": {"cell": {"a": 4.059, "c": 6.962}, "sites": [["La", "2d", "1/3", "2/3", 0.2807], ["O", "2d", "1/3", "2/3", 0.6277], ["S", "1a", 0, 0, 0]], "relaxed_in": "r²SCAN", "starting_structure": "a measured one from the Crystallography Open Database"}, "values": {"electron_frohlich_coupling": 2.32, "electron_polaron_binding_meV": 131, "electron_polaron_mass_m_e": 1.6, "hole_frohlich_coupling": 3.14, "hole_polaron_binding_meV": 179, "hole_polaron_mass_m_e": 4.1, "mean_longitudinal_polar_phonon_meV": 55}, "ground_state": {"method": "r²SCAN", "program": "dft", "energy_above_hull_meV_per_atom": 0, "magnetic_order": "none"}, "notes_on_the_results": {"notes": ["ε∞ is 4.87 and ε₀ is 16.1, and 1/ε∞ − 1/ε₀, as a mean over directions, is 0.143. The longitudinal polar modes that screen most lie between 41 and 63 meV.", "Electrons, at K: the conductivity mass is 1.0, and α uses ⟨√m⟩² = 1.0. Summed over the polar modes, α is 2.32, and with a mean phonon of 55 meV the length √(ħ/2mω) is 8.2 Å. The polaron is bound by 131 meV, and its mass is 1.6. Another valley, 0.08 eV further from the gap, is left out.", "Holes, at A: the conductivity mass is 1.9, and α uses ⟨√m⟩² = 1.9, over 2 bands. Summed over the polar modes, α is 3.14, and with a mean phonon of 55 meV the length √(ħ/2mω) is 6.0 Å. The polaron is bound by 179 meV, and its mass is 4.1. With the band's anisotropy, the coupling is taken to add to the polaron's mass as α = 3.50 would in a round band. The bands' mixing, which is left out, would make the polaron heavier. By direction and band, the masses run from about 1.0 to 6.8 or more, so one mass stands for them only roughly."]}, "run_times": {"this_property": ["r²SCAN DFPT Γ-point phonons, permittivity and Born charges with their ground state (5 atoms, 144 k-points, 144-point k-mesh for the field's response in a reduced basis): 1.9 min on 4 vCPUs (AMD EPYC).", "r²SCAN single point with band energies, 5 runs (5 atoms, 144 k-points): from 2 s (bands at 7 k-points) to 8 s (bands at 70 k-points) on 4 vCPUs (AMD EPYC), summing to 19 s.", "Together these used 8.7 vCPU-minutes."]}}